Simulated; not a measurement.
{"formula": "TiSe2", "space_group": "R-3m", "property": "optical response and colour of a metal", "method": {"name": "r²SCAN+rVV10", "program": "dft", "known_error": "In our tests on 21 metals, its reflectance near 633 nm missed the measured one by 4 percentage points in the median, but by 19 to 28 in copper, TiN and AuAl₂, and in an earlier test by 38 in VN."}, "notes": ["The spectrum is that of independent particles, without local fields or spin–orbit coupling. The free electrons' damping isn't calculated, but taken as 0.1 eV. The transitions between bands are smeared by 0.1 eV, and their lifetimes, which would smooth peaks and dips, are left out.", "A reflectance is a flat surface's at normal incidence, and the colour is that of its mirror reflection in daylight. They and ε are means over polarisations. The film is free-standing and has that mean ε, and the sunlight is AM1.5G. The sphere is far smaller than the wavelength, and a value for a range is a mean over photon energy. The dip is the lowest clear local minimum from 390 to 750 nm, and its place is only rough.", "Local fields would change ε most for light polarised perpendicular to its layers.", "The lowest plasmon is taken as the first energy at which ε₁ rises through zero with an ε₂ under 2, or under 5 if that zero is sharp. The strongest peak of energy loss can lie far higher."], "caution": "The crystal's structure or ground state is in some doubt; see the notes after the results.", "values": {"unscreened_plasma_energy_of_free_electrons_eV": 1.8, "least_unscreened_plasma_energy_over_polarisations_eV": 0.62, "polarisation_of_plasmon_and_onset": "across c", "lowest_plasmon_eV": 6.83, "interband_onset_eV": null, "reflectance_percent": {"450 nm": 28, "550 nm": 29, "633 nm": 47, "650 nm": 50}, "permittivity_at_633_nm": {"ε1": -0.89, "ε2": 7.7}, "dip_in_reflectance": {"wavelength_nm": 500, "reflectance_percent": 22}, "interband_ε2": {"0.5 eV": 1.4, "0.75 eV": 10, "1 eV": 12, "1.25 eV": 13, "1.5 eV": 32, "2 eV": 7.1, "3 eV": 5.8, "5 eV": 8.6}, "plasmonic_quality_−ε1/ε2_at_633_nm": 0.11, "colour_CIELAB": {"L*": 63, "a*": 18, "b*": 7, "C*": 19}, "sunlight_absorbed_by_an_opaque_piece_percent": 59, "daylight_through_a_10_nm_film_percent": 59, "width_of_hyperbolic_range_eV": 0.07, "absorption_of_a_small_sphere_in_water_um2_per_um3": {"400 to 700 nm": 16, "700 to 1350 nm": 3.5}, "mean_interband_ε2_from_800_to_2500_nm": 14}, "measured": ["Measured on TiSe2 (P-3m1): plasma energy 0.992 eV (single crystal, in the basal plane, 300 K, Drude-Lorentz fit to infrared reflectance)."], "structure": {"cell": {"a": 3.541, "c": 18.835}, "sites": [["Ti", "3a", 0, 0, 0], ["Se", "6c", 0, 0, 0.2524]], "relaxed_in": "r²SCAN+rVV10", "starting_structure": "a calculated one from the Open Quantum Materials Database"}, "ground_state": {"method": "r²SCAN+rVV10", "program": "dft", "energy_above_hull_meV_per_atom": 11, "magnetic_order": "none"}, "notes_on_the_results": {"notes": ["The free electrons' plasma energy is 1.80 eV (2.2 across c and 0.6 along c). The plasmon is given for light polarised across c, where the crystal conducts best. That polarisation's ε₁ first rises through zero at 0.42 eV, but with an ε₂ of 6.4 that is too damped to count as a plasmon. The lowest zero that is sharp, or has little loss, is the plasmon at 6.83 eV. By axis, the lowest plasmons are: 6.83 eV (a zero at 0.42 eV is too damped) across c and none under 8 eV (a zero at 0.16 eV is too damped) along c.", "Up to 8 eV, the mean ε₂ of the transitions between bands has local peaks of 32 at 1.5 eV, 14 at 4.0 eV and 6.5 at 5.8 eV. For light polarised across c, the ε₂ of the transitions between bands is already over 1 at 0.3 eV, the lowest energy that is looked at, so no onset is given. A clear window, in which it stays under 1 just above the plasmon, is looked for only where the plasmon lies under 5 eV.", "At 633 nm, by axis, ε is −5.3 + 8.6i across c and 8.0 + 6.0i along c. Depending on the polarisation, it reflects 56% across c and 29% along c, a contrast of 27 points.", "Between 0.5 and 5 eV, a small sphere of it in water absorbs with its most prominent peak at 2.14 eV, where its cross-section for each volume is 26 μm² per μm³ and ε is −1.5 + 6.0i for the polarisation that absorbs most. By 5 eV that cross-section has risen further, to 60. The sphere's plasmon needs ε₁ near −3.5 and a small ε₂.", "From 0.3 eV, the lowest energy that is looked at, to 0.37 eV the crystal is hyperbolic: ε₁ is negative for one polarisation and positive for another, and in both larger in size than ε₂. The loss matters least at 0.30 eV, where ε is −28 + 17i across c and 7.2 + 1.3i along c. Its upper end is set by the negative ε₁, and just beyond it ε is −6.9 + 8.2i across c.", "The remaining notes are on the crystal's structure and ground state.", "The crystal lies 11 meV per atom above another structure of this formula, in space group P-3m1."]}, "run_times": {"this_property": ["r²SCAN+rVV10 single point with independent-particle optics (3 atoms, 864 k-points, 48 bands, k·p interpolation between the k-points): 25 s on 4 vCPUs (AMD EPYC)."]}}